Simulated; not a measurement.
{"formula": "KTl2NdI6", "space_group": "R3", "property": "relaxed structure and formation energy", "method": {"name": "r²SCAN+rVV10", "program": "our DFT code"}, "notes": ["A learned potential took the relaxation's first steps, and DFT finished it. No distortion of lower symmetry was looked for, except any that an order of spins or orbitals brings, so the crystal may be unstable against one.", "The values with spin–orbit coupling rest on a further run, with no atom moved. All the others leave it out. In our tests on six compounds, our DFT code and VASP differed by 0.01 eV per atom on average in the coupling's effect on the formation energy.", "The hull is built from a list of measured and predicted phases of these elements, in the same method. Most of those were relaxed by a learned potential and then loosely by DFT, which in a few left the potential's cell as it was.", "A label such as Tl1 counts that element's sites, in the structure's order.", "Our list of phases has no other structure of this formula, so none was compared.", "Nd is calculated as trivalent, with its 4f electrons held in the core, so their moment and levels are left out. Its PAW file is pslibrary's, regenerated with an added f projector that was set by agreement with VASP.", "Holding 4f in the core leaves false steps in formation energy from one lanthanide to the next. The energy above the hull mostly cancels these steps. A frozen 4f shell overstates the lanthanides' contraction. In our r²SCAN tests against measured cells, insulators' volumes were typically 2% too large with Pr or Nd and 1 to 2% too small with Dy to Tm, against 0.5% too large with Y, La or Lu.", "The gap in r²SCAN+rVV10 is usually too narrow, but the 4f levels that are left out, above all Pr's and Tb's, can really lie inside a wide gap, and make the real one narrower still.", "With spin–orbit coupling a gap in r²SCAN+rVV10 is usually too narrow, so it needn't be nearer the real one than the gap without.", "Its values with spin–orbit coupling are our DFT code's without it, plus the changes that VASP finds in r²SCAN, since our DFT code can't add it with our PAW files that hold 4f electrons in the core."], "values": {"formation_energy_eV_per_atom": -1.249, "energy_above_hull_meV_per_atom": 66, "band_gap_eV": 3.24, "gap_is_direct": false, "least_direct_gap_eV": 3.29, "density_g_per_cm3": 4.86, "volume_Å3_per_atom": 46.26, "magnetic_order_without_4f_moments": "none", "formation_energy_with_spin_orbit_eV_per_atom": -1.207, "band_gap_with_spin_orbit_eV": 3.06, "least_direct_gap_with_spin_orbit_eV": 3.1, "dimensions_of_bonding": 3, "is_polar": true, "nearest_neighbours_Å": {"Nd–I": 3.11, "K–I": 3.39, "Tl–I": 3.44}, "neighbours": {"K": "6 I (3 at 3.39 and 3 at 3.50 Å) [KI₆ octahedron, angles 82 to 105°]", "Tl1": "6 I (3 at 3.44 and 3 at 3.53 Å) [TlI₆ octahedron, angles 76 to 104°]", "Tl2": "6 I (3 at 3.49 and 3 at 3.51 Å) [TlI₆ octahedron, angles 75 to 112°]", "Nd": "6 I (3 at 3.11 and 3 at 3.13 Å) [NdI₆ octahedron, angles 86 to 95°]", "I1": "1 Nd at 3.13 Å, 1 K at 3.39 Å and 2 Tl at 3.44 and 3.51 Å", "I2": "1 Nd at 3.11 Å, 2 Tl at 3.49 and 3.53 Å and 1 K at 3.50 Å"}, "lowest_mixture_of_other_formulas": [{"formula": "Tl2NdI5", "space_group": "Pnma", "share_of_atoms": 0.8, "formation_energy_eV_per_atom": -1.22, "structure_is_from": "Alexandria"}, {"formula": "KI", "space_group": "Fm-3m", "share_of_atoms": 0.2, "formation_energy_eV_per_atom": -1.693, "structure_is_from": "the Materials Project"}], "energy_above_that_mixture_meV_per_atom": 66}, "structure": {"cell": {"a": 8.646, "c": 21.439}, "sites": [["K", "3a", 0, 0, 0], ["Tl", "3a", 0, 0, 0.2027], ["Tl", "3a", 0, 0, 0.7193], ["Nd", "3a", 0, 0, 0.512], ["I", "9b", 0.0018, 0.7166, 0.6027], ["I", "9b", 0.0577, 0.3439, 0.1002]], "relaxed_in": "r²SCAN+rVV10", "before_relaxation": {"source": "a calculated one from the Alexandria database", "space_group": "R3", "cell": {"a": 8.689, "c": 22.826}, "sites": [["K", "3a", 0, 0, 0], ["Tl", "3a", 0, 0, 0.1961], ["Tl", "3a", 0, 0, 0.7047], ["Nd", "3a", 0, 0, 0.5078], ["I", "9b", 0.0066, 0.7186, 0.5937], ["I", "9b", 0.0514, 0.3467, 0.1003]]}}, "notes_on_the_results": {"notes": ["Through its 6 I, Tl1 shares edges with 3 Nd, and corners with 6 Tl (Tl–I–Tl 116 to 132°). Through its 6 I, Tl2 shares a face with 1 Nd, and corners with 6 Tl (Tl–I–Tl 116 to 132°) and 3 Nd. Through its 6 I, Nd shares a face with 1 Tl, edges with 3 Tl, and corners with 3 Tl. That count leaves out K.", "The formation energy is relative to bcc K, hcp Tl, double hcp Nd and solid I₂.", "No moments survive from a start with parallel spins.", "The band gap is indirect, from Γ to the zone-boundary point k = (0.5, 0, 0.5). The least direct gap lies at Γ. Here k is in the reciprocal axes of the conventional cell.", "In VASP's r²SCAN, the gap with spin–orbit coupling is 3.09 eV, against 3.27 eV without it. Its band edges weren't searched for again with spin–orbit coupling, so its gap with that may be too wide."], "on_the_method": {"known_error": "On compounds with a large volume per atom in our tests, it missed measured formation enthalpies by 0.06 eV per atom and volumes by 1.7% on average. Its competing phases and elements may have used any of our builds. Put on one zero, their energies agreed within 0.13 meV per atom in nine of ten, but about one magnetic run in fifty ended in another state."}}, "run_times": {"relaxation_and_ground_state": ["The learned potential PET-OMat, first guess at the structure, which DFT may not use (10 atoms): 8 s on 4 vCPUs (AMD EPYC).", "Our DFT code, r²SCAN+rVV10 single point (10 atoms, 25 k-points, spin-polarised): 30 s on 4 vCPUs (Intel Xeon).", "Our DFT code, r²SCAN+rVV10 relaxation, 2 runs (10 atoms): 12 s (98 k-points, 2 steps) and 20 s (25 k-points, 7 steps) on 16 vCPUs (Intel Xeon).", "Our DFT code, r²SCAN+rVV10 single point with band energies (10 atoms, 3×3×3 k-mesh, bands at 44 k-points): 20 s on 16 vCPUs (Intel Xeon).", "Our DFT code, r²SCAN+rVV10 single point with band energies (10 atoms, 3×3×3 k-mesh, bands at 25 k-points): 51 s on 4 vCPUs (Intel Xeon)."]}}